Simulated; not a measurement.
{"formula": "Pd6GaAl2", "space_group": "P4_2/mnm", "property": "Bader charges", "method": {"name": "r²SCAN, with Bader's analysis of the density", "program": "our DFT code", "known_error": "In our tests on over 100 crystals, our DFT code's and VASP's mean charges of an element differed by 0.01 e in the median, and by about 0.3 e at most, in perchlorates, where our DFT code's match a calculation with all the electrons."}, "notes": ["A Bader charge is not an oxidation state: in a salt it's usually smaller, and in an alloy it also counts how the atoms share the space.", "Our own script averages the atoms' charges, and gives any maximum of the density on a bond between two like atoms of a non-metal or metalloid to those atoms.", "Electrons between the atoms, as in an electride, count as an atom's unless the density has a maximum there."], "values": {"mean_charges_e": {"Pd": -0.73, "Ga": 0.7, "Al": 1.83}, "mean_basin_volumes_Å3": {"Pd": 17.7, "Ga": 10.7, "Al": 6.6}}, "structure": {"cell": {"a": 7.949, "c": 4.11}, "sites": [["Pd", "4f", 0.372, 0.372, 0], ["Pd", "8i", 0.0255, 0.3215, 0], ["Ga", "2a", 0, 0, 0], ["Al", "4g", 0.2985, 0.7015, 0]], "relaxed_in": "r²SCAN", "starting_structure": "a calculated one from the Alexandria database"}, "ground_state": {"method": "r²SCAN", "program": "our DFT code", "energy_above_hull_meV_per_atom": 48, "magnetic_order": "none"}, "run_times": {"this_property": ["Our DFT code, r²SCAN single point with Bader charges (18 atoms, 350 k-points): 1.7 min on 4 vCPUs (Intel Xeon)."]}}